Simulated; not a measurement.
{"fragment": "CoH(PF3)4", "formula": "CoP4HF12", "face": "CoSi₂(111)", "about": "Part of a network of reactions for the thermal atomic layer deposition of CoSi2 on itself. The slab was cut from the crystal at rev-vdW-DF2's lattice (a = 5.349 Å), and is 10.7 Å thick, with its lowest 50% of atoms held and Si outermost. In rev-vdW-DF2 it had the lowest surface energy of 18 endings of 9 low-index faces that aren't polar, each in its smallest cell, at chemical potentials midway between those of the film's equilibria with its two neighbouring solids. In rev-vdW-DF2's tests of this slab with Cl, CO and an adatom, a finer k-mesh than the energies' moved an energy of adsorption by up to 0.02 eV (1.6%), a wider cell (where the site was the same) by 0.01 eV (1.2%), and more held layers by 0.09 eV (7.5%), where the percentages are of those energies' mean size.", "method": "Plane-wave PAW DFT. rev-vdW-DF2 made the structures and vibrations, from starts that learned potentials proposed, and r²SCAN+rVV10, optB88-vdW and RPBE are single points on those structures. optB88-vdW is close kin to rev-vdW-DF2, so their agreement shows little, and RPBE has no dispersion, so it binds large fragments too weakly. A star marks what is adsorbed. Each fragment is alone in its cell on a clean face, where a film that grows is crowded and rough. Energies are electronic, with no zero-point energy unless they say so. The slab is Co48Si96, with its lowest 72 atoms held, in a cell of 1.49 nm² by 30 Å, with a dipole correction. Its k-mesh is 2×2 shifted for structures and 3×3 shifted for energies, which are extrapolated from a Gaussian smearing of 0.2 eV. Each energy had a search for lower electronic states. rev-vdW-DF2's also tested for a magnet, and the other methods have spin only where it found one. Free molecules and solids were relaxed in rev-vdW-DF2 too, in cells and meshes of their own, and each method has one cutoff for them and the slab. Atoms count as bonded within 1.22 times the sum of their covalent radii plus 0.1 Å, and hollows of different stacking aren't told apart. Wavenumbers are with the slab held still, so by the reduced mass the stretch of a bond to one of its atoms is too low, by up to about half where that atom is much the lighter.", "search": "The learned potential PET-MAD relaxed 112 starts, which were made by bringing the free molecule down onto the face, so a form that lies behind a barrier isn't among them. It then tried 96 changes to the lowest. Another learned potential relaxed 144 more starts. DFT relaxed 4 of the proposed structures. Its metal stayed off the slab. ", "known_errors": ["Against 9 binding energies of H, O and small molecules on Ru, Rh and Ir, derived from measurements, the mean absolute error was 0.33 eV (29% of the mean size) in rev-vdW-DF2, 0.49 (43%) in r²SCAN+rVV10, 0.33 (29%) in optB88-vdW and 0.29 (25%) in RPBE. In rev-vdW-DF2, all of them were too strong. RPBE's error is mostly that of NH₃ and two alkanes, which it binds too weakly or not at all. In rev-vdW-DF2, 7 differences between them of over 0.2 eV (0.61 on average) were 25% off, and 100% had the right sign. So rev-vdW-DF2 missed our pass mark (0.2 eV and 25%, with differences under 50% off and 85% right in sign). Trends between faces are barely tested. No measured case had a halogen, a precursor or a large ligand, or was on Mo or a compound.", "In all 26 whole reactions that were checked against tabulated enthalpies (of metal halides, carbonyls and RuO₄), all four methods put the way from the gaseous precursor to the film too far uphill, by a mean 1.6 to 1.9 eV a molecule (47% to 57% of the mean size). Their spread doesn't show this error, and how it's shared among the steps is unknown.", "A random 75 early fragments were searched again, about three times as hard and from another seed. In rev-vdW-DF2 that found a state over 0.1 eV lower (3% of a mean formation energy) in 6 of them, by at most 0.8 eV. The larger ones among them had had about 50 to 65 starts on PET-MAD, where later ones have 112."], "adsorption_energy_eV": {"reaction": "CoH(PF3)4(g) → CoH(PF3)4*", "rev-vdW-DF2": -0.55, "r²SCAN+rVV10": -0.61, "optB88-vdW": -0.75, "RPBE": 0.27, "range": "1.02 eV, 187% of their mean size (0.20 eV without RPBE)", "signs": "differ, but only by RPBE's"}, "formation_energy_eV": {"reaction": "Co(solid) + 12 HF(g) + 4 PH3(g) → CoH(PF3)4* + 11.5 H2(g)", "rev-vdW-DF2": -8.25, "r²SCAN+rVV10": -9.04, "optB88-vdW": -8.95, "RPBE": -5.22, "range": "3.82 eV, 49% of their mean size (0.79 eV without RPBE)", "signs": "agree"}, "desorption": {"about": "Whole, by detailed balance with an ideal gas, assuming that every collision sticks with no barrier, on 15 sites a nm². It may react sooner. The adsorbate's atoms vibrate harmonically on a rigid slab, with imaginary modes and those under 50 cm⁻¹ raised to that, which understates the entropy of what is loosely bound.", "°C": [200, 300, 400], "rev-vdW-DF2_zero_point_change_on_adsorbing_eV": 0.0, "free_energy_of_adsorption_at_10_Pa_eV": {"rev-vdW-DF2": [0.82, 1.1, 1.37], "r²SCAN+rVV10": [0.76, 1.04, 1.31], "optB88-vdW": [0.63, 0.9, 1.17]}, "log10_rate_constant_per_s": {"rev-vdW-DF2": [12.4, 13.2, 13.8], "r²SCAN+rVV10": [11.7, 12.7, 13.3], "optB88-vdW": [10.3, 11.5, 12.3], "range": [2.1, 1.7, 1.5]}, "unbound_at_this_structure_or_too_weakly_bound_for_a_rate_in": ["RPBE"]}, "in_rev-vdW-DF2": {"bonded": "no bond to the slab", "bonds_to_the_slab_Å": "none, and the nearest contact is 2.73 Å", "own_bonds_Å": {"Co1–P3": 2.06, "F2–P3": 1.58, "P3–F4": 1.58, "P3–F5": 1.58, "Co1–P7": 2.08, "F6–P7": 1.57, "P7–F8": 1.57, "P7–F9": 1.57, "Co1–P11": 2.06, "F10–P11": 1.58, "P11–F12": 1.58, "P11–F13": 1.58, "Co1–P15": 2.06, "F14–P15": 1.58, "P15–F16": 1.58, "P15–F17": 1.58, "Co1–H18": 1.51}, "bader_charge_e": -0.14, "bader_charges_e": {"Co1": 0.01, "F2": -0.8, "P3": 2.38, "F4": -0.79, "F5": -0.81, "F6": -0.79, "P7": 2.41, "F8": -0.79, "F9": -0.79, "F10": -0.81, "P11": 2.38, "F12": -0.8, "F13": -0.79, "F14": -0.81, "P15": 2.38, "F16": -0.79, "F17": -0.8}, "work_function_eV": {"clean": 5.15, "with_it": 5.13}, "largest_move_of_a_slab_atom_Å": 0.02, "wavenumbers_cm-1": "6 7 13 26 26 27 37 39 40 45 51 52 72 72 75 176 182 182 205 212 212 215 223 223 329 329 333 342 348 348 357 358 388 388 399 488 488 503 508 635 635 796 796 811 813 817 817 829 829 852 859 859 896 1841", "poses_and_their_eV_above_it_on_the_structures_mesh": [["no bond to the slab", 0.0], ["no bond to the slab", 0.02]], "structure_Å": "Co1 0.00 0.00 4.26; F2 2.96 -0.34 3.21; P3 1.74 -1.05 3.93; F4 2.55 -1.68 5.13; F5 1.69 -2.34 3.01; F6 -0.07 -1.38 7.09; P7 0.00 0.00 6.33; F8 1.22 0.62 7.09; F9 -1.16 0.74 7.09; F10 -2.87 -0.29 3.00; P11 -1.79 -0.98 3.92; F12 -1.77 -2.39 3.21; F13 -2.74 -1.36 5.13; F14 1.17 2.64 3.00; P15 0.04 2.04 3.93; F16 0.19 3.05 5.13; F17 -1.19 2.73 3.23; H18 0.00 0.00 2.74"}, "run_times": ["a search for a fragment's poses with the learned potential PET-MAD (162 atoms): 2,260 s on 16 vCPUs (Intel Xeon).", "relaxations with a learned potential, and not DFT (162 atoms): 37 s on one shared H100.", "rev-vdW-DF2 relaxation of a slab, 5 runs (144 to 162 atoms): 66 to 1,578 s each on 16 vCPUs (AMD EPYC, Intel Xeon).", "rev-vdW-DF2 single point on a slab, with a search for lower electronic states, 2 runs (144 atoms): 41 to 635 s each on 16 vCPUs (AMD EPYC).", "r²SCAN+rVV10 single point on a slab, with a search for lower electronic states, 2 runs (144 to 162 atoms): 256 to 756 s each on 16 vCPUs (AMD EPYC, Intel Xeon).", "optB88-vdW single point on a slab, with a search for lower electronic states, 2 runs (144 to 162 atoms): 76 to 166 s each on 16 vCPUs (AMD EPYC, Intel Xeon).", "RPBE single point on a slab, with a search for lower electronic states, 2 runs (144 to 162 atoms): 65 to 155 s each on 16 vCPUs (AMD EPYC, Intel Xeon).", "a run of the DFT code that needed more memory (162 atoms): 826 s on 16 vCPUs (AMD EPYC).", "rev-vdW-DF2 single point on a slab, with a search for lower electronic states (162 atoms): 547 s on 32 vCPUs (Intel Xeon).", "rev-vdW-DF2 force constants of an adsorbate by finite differences in the DFT code, 3 runs (162 atoms): 1,035 to 1,463 s each on 16 vCPUs (AMD EPYC, Intel Xeon)."]}